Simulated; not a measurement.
{"material": "amorphous SiO₂/largely crystalline HfO₂ with an oxide layer of 75% Tm and 25% Po", "family": "dipole layers between amorphous silica and largely crystalline hafnia", "design": {"dopant": "Po", "codopant": "Tm", "share": 75}, "added_cations_1e14_per_cm2": {"Po": 1.81, "Tm": 5.44}, "method": "Learned potentials made this structure. NEP89 quenched the two films, and PET-MAD relaxed them, and then, with every mass set to 25 u, melted the middle of the stack at 5000 K, held it at 3200 K for 4.5 ps, cooled it to 1400 K in 9 ps and then to 100 K, and relaxed it. r²SCAN in our DFT code at 500 eV (PAW, Γ point, dipole correction) then relaxed it for up to 12 steps, towards 0.12 eV/Å. Atoms tagged 0 stayed where the potentials put them, and those tagged 2 moved as one body. The undoped stacks' and crystalline oxides' values were calculated beforehand in our DFT code, with the same PAW files. A threshold shift is the vacuum step of a blank, which is the same stack with a layer of HfO₂, less this stack's. The learned potential is poor for open 4f shells, so it melted Lu in place of Tm, and only the DFT relaxation tells the two apart. There Tm is trivalent, with its 4f electrons held in the core, so their levels are left out of the gap.", "check_against_measurements": "This method missed its check: for six elements, differences between mean shifts were 0.32 V off, where 0.25 was allowed and predicting no change gives 0.44. That supports a large change's direction, and not its size. The other quantities are unchecked. No measured shift was compared for Po. No measured shift was compared for Tm.", "limits": "There is no silicon channel, gate metal or fixed charge, and the layer was put at the interface by hand. The potentials have no explicit long-range electrostatics. PET-MAD's energies favour large dipoles more than r²SCAN's do, so it probably exaggerates differences between layers. The slab's free faces can set its gap. The melt's height is fixed by an assumed volume for each oxide, which the added thickness mostly repeats.", "note": "This is one small glass. Its step scatters from glass to glass by 0.6 to 1.2 V, depending on the layer, so only the mean of many is a prediction. A state's shares are as our DFT code divides it among the atoms, and another division would give other shares.", "caution": "Some of these results are doubtful; see the notes after them.", "zero_of_the_shifts": "The blank only adds HfO₂ to HfO₂, which should shift nothing, yet its vacuum step lies 0.26 ± 0.05 V from that of the stack with no layer, for an unknown cause. So the zero of these shifts is unsure by about that much, and those from the blank were mostly more negative than the measured ones.", "threshold_shift_of_all_cells_V": {"mean": -0.529, "standard_error": 0.073, "cells": 125, "mean_from_the_stack_with_no_layer": -0.262}, "r2SCAN": {"vacuum_step_hafnia_less_silica_eV": -1.99, "slab_gap_eV": 3.601, "highest_filled_state_shares": {"O": 0.87, "Si": 0.04, "Hf": 0.0, "Tm": 0.01, "Po": 0.08}, "lowest_empty_state_shares": {"O": 0.45, "Si": 0.01, "Hf": 0.06, "Tm": 0.02, "Po": 0.47}, "threshold_shift_V": 0.964, "largest_force_left_eV_per_angstrom": 0.036, "dopants": {"Po": {"effective_coordination_number": 3.43, "oxygen_bond_angstrom": 2.071, "share_of_its_oxygens_on_Si": 0.5, "share_of_its_oxygens_on_Hf": 0.25}, "Tm": {"effective_coordination_number": 5.3, "oxygen_bond_angstrom": 2.209, "share_of_its_oxygens_on_Si": 0.32, "share_of_its_oxygens_on_Hf": 0.56}}, "Si_O_Si_bridges": 42, "oxygens_on_one_Si": 12, "O_O_bonds": 0}, "structure_from_the_learned_potentials": {"cell_angstrom": [10.5, 10.5, 29.0], "elements": "O Si O Si O O O O O O Si O Si O O O O Si O Si O O O Si O O Si O O O O Si Si Si O O Si O Si O O O O O O O Si Si Si O Si O Si Si O Si O O O O Si O Si Si O O O O O O Si O O Hf O O O O O O O Hf O O Hf O O Hf Hf Hf Hf O O O O O Hf O O O O O Hf O Hf Hf Hf O Hf O Hf Hf O O O Hf O Hf Hf O O O O Hf O O O O O O Hf O O Hf O O Hf O O Hf Hf O O O Tm Tm O O O Po O O Tm O O O Tm O Po Tm O O O O Tm", "tags": "100011000101101101011011100110011111000111001110001001111000010000000100112112122211122211122211212112212121122112112112212212222112221121122211111111111111111111111", "positions_angstrom": [[1.003, 3.749, 9.92], [8.499, 0.38, 6.479], [6.005, 5.307, 8.072], [9.253, 5.872, 7.014], [6.101, 2.475, 11.81], [7.152, 3.47, 9.693], [2.183, 1.842, 8.26], [8.112, 10.235, 7.923], [0.698, 2.908, 6.34], [6.728, 8.777, 9.168], [9.8, 2.844, 7.187], [9.172, 7.459, 12.624], [1.007, 2.158, 9.425], [5.594, 0.103, 7.453], [1.41, 3.842, 12.567], [8.594, 1.871, 11.54], [1.512, 9.627, 7.929], [6.523, 6.619, 16.594], [10.091, 1.973, 8.523], [8.089, 7.683, 9.458], [4.709, 4.096, 10.229], [7.318, 10.379, 5.467], [6.68, 0.917, 9.837], [4.894, 3.594, 11.807], [3.777, 2.665, 12.485], [7.854, 5.862, 6.182], [1.434, 7.113, 6.165], [9.213, 8.588, 10.223], [2.759, 8.243, 9.892], [1.994, 0.681, 5.9], [9.397, 4.352, 7.553], [9.759, 8.679, 11.745], [8.771, 0.998, 12.963], [0.852, 4.646, 11.274], [10.395, 5.691, 14.1], [3.401, 7.603, 12.265], [5.011, 2.874, 6.264], [5.503, 6.865, 5.964], [4.252, 7.87, 5.972], [7.272, 6.756, 10.481], [0.888, 8.563, 11.75], [1.204, 1.283, 10.743], [9.069, 6.907, 8.278], [4.816, 9.271, 5.256], [8.032, 7.123, 16.381], [1.61, 6.078, 11.047], [6.317, 5.852, 13.636], [2.5, 8.381, 8.32], [2.096, 2.129, 6.656], [8.59, 2.023, 6.457], [2.121, 7.6, 11.293], [5.71, 4.23, 5.683], [5.738, 3.947, 8.948], [9.326, 5.881, 12.899], [7.88, 5.379, 13.557], [7.262, 2.187, 10.68], [9.782, 5.04, 11.595], [1.685, 7.072, 7.785], [0.053, 6.23, 6.046], [9.991, 10.393, 6.173], [1.025, 9.971, 6.399], [5.346, 4.805, 12.824], [6.66, 10.376, 8.635], [6.28, 5.552, 6.471], [3.852, 8.416, 7.439], [5.303, 1.534, 5.382], [3.381, 3.003, 6.23], [5.571, 2.79, 7.809], [1.128, 8.597, 5.57], [10.015, 1.47, 13.955], [5.718, 0.02, 5.83], [2.946, 6.941, 5.479], [1.098, 5.331, 20.056], [4.641, 9.248, 18.466], [6.405, 9.154, 21.924], [6.362, 2.769, 17.88], [5.805, 7.81, 17.447], [6.402, 3.907, 21.925], [1.147, 7.845, 19.86], [8.155, 3.581, 23.736], [8.155, 8.833, 23.737], [4.653, 5.022, 22.219], [2.912, 5.265, 18.273], [1.262, 0.013, 19.982], [9.927, 1.387, 19.633], [9.904, 9.155, 21.92], [1.161, 1.139, 23.684], [8.153, 10.27, 22.211], [8.088, 3.964, 18.28], [2.902, 1.433, 19.62], [4.493, 3.93, 18.18], [9.907, 1.181, 21.73], [4.655, 1.139, 23.683], [2.901, 3.908, 21.926], [5.497, 9.745, 11.915], [3.973, 3.887, 16.081], [4.655, 10.269, 22.212], [4.662, 0.02, 20.107], [1.152, 3.579, 23.744], [8.466, 0.495, 16.238], [1.603, 2.553, 15.139], [6.404, 6.432, 21.734], [2.903, 7.685, 23.315], [7.987, 5.239, 20.033], [2.903, 2.432, 23.311], [1.164, 4.07, 18.426], [9.904, 2.435, 23.312], [4.644, 2.527, 19.692], [10.279, 1.274, 16.135], [1.15, 8.832, 23.738], [1.154, 5.02, 22.218], [9.893, 6.791, 19.555], [6.317, 10.417, 18.098], [2.906, 1.185, 21.723], [8.161, 0.063, 20.053], [2.872, 6.734, 19.633], [4.65, 3.579, 23.739], [6.376, 6.597, 19.668], [1.213, 9.304, 18.249], [9.907, 3.904, 21.925], [8.147, 1.142, 23.681], [10.182, 8.012, 17.856], [1.16, 6.392, 23.687], [1.153, 10.271, 22.21], [8.041, 7.765, 19.438], [2.908, 6.435, 21.731], [2.902, 9.16, 21.929], [9.904, 6.431, 21.734], [8.156, 6.391, 23.689], [10.004, 0.08, 18.14], [6.434, 1.316, 19.569], [6.402, 1.182, 21.725], [4.655, 8.829, 23.737], [6.405, 7.683, 23.316], [8.203, 2.527, 19.66], [1.13, 2.582, 19.897], [9.904, 7.687, 23.313], [4.782, 5.213, 19.97], [1.061, 4.863, 16.433], [6.402, 2.434, 23.309], [8.156, 5.021, 22.216], [4.654, 6.388, 23.693], [2.92, 8.121, 18.058], [6.424, 5.424, 17.816], [7.019, 1.933, 15.767], [9.51, 5.59, 15.957], [4.709, 7.814, 19.904], [3.192, 0.146, 18.005], [9.241, 10.026, 12.462], [2.338, 4.447, 14.9], [7.365, 1.157, 13.751], [3.02, 0.52, 13.865], [8.275, 9.294, 17.855], [9.785, 5.246, 18.189], [6.098, 7.333, 13.07], [5.156, 1.159, 15.371], [1.633, 1.706, 12.762], [8.271, 3.847, 16.245], [5.35, 7.896, 11.25], [3.119, 1.151, 15.906], [5.91, 5.965, 15.239], [2.764, 2.728, 17.985], [1.221, 10.467, 16.331], [10.143, 2.628, 17.777], [5.038, 0.84, 13.215]]}, "structure_after_r2SCAN": {"cell_angstrom": [10.5, 10.5, 29.0], "elements": "O Si O Si O O O O O O Si O Si O O O O Si O Si O O O Si O O Si O O O O Si Si Si O O Si O Si O O O O O O O Si Si Si O Si O Si Si O Si O O O O Si O Si Si O O O O O O Si O O Hf O O O O O O O Hf O O Hf O O Hf Hf Hf Hf O O O O O Hf O O O O O Hf O Hf Hf Hf O Hf O Hf Hf O O O Hf O Hf Hf O O O O Hf O O O O O O Hf O O Hf O O Hf O O Hf Hf O O O Tm Tm O O O Po O O Tm O O O Tm O Po Tm O O O O Tm", "tags": "100011000101101101011011100110011111000111001110001001111000010000000100112112122211122211122211212112212121122112112112212212222112221121122211111111111111111111111", "positions_angstrom": [[1.065, 3.698, 9.852], [8.499, 0.38, 6.479], [6.005, 5.307, 8.072], [9.253, 5.872, 7.014], [6.084, 2.444, 11.74], [7.157, 3.519, 9.686], [2.183, 1.842, 8.26], [8.112, 10.235, 7.923], [0.698, 2.908, 6.34], [6.718, 8.76, 9.114], [9.8, 2.844, 7.187], [9.092, 7.452, 12.432], [1.003, 2.121, 9.38], [5.594, 0.103, 7.453], [1.38, 3.769, 12.475], [8.637, 1.911, 11.424], [1.512, 9.627, 7.929], [6.617, 6.315, 16.314], [10.091, 1.973, 8.523], [8.075, 7.688, 9.396], [4.648, 4.033, 10.163], [7.318, 10.379, 5.467], [6.691, 0.939, 9.81], [4.858, 3.536, 11.724], [3.751, 2.634, 12.449], [7.854, 5.862, 6.182], [1.434, 7.113, 6.165], [9.215, 8.619, 10.097], [2.799, 8.221, 9.88], [1.994, 0.681, 5.9], [9.397, 4.352, 7.553], [9.786, 8.64, 11.598], [8.798, 0.946, 12.765], [0.873, 4.611, 11.176], [10.421, 5.724, 13.813], [3.436, 7.497, 12.216], [5.011, 2.874, 6.264], [5.503, 6.865, 5.964], [4.252, 7.87, 5.972], [7.273, 6.726, 10.394], [0.9, 8.458, 11.675], [1.155, 1.173, 10.639], [9.069, 6.907, 8.278], [4.816, 9.271, 5.256], [8.108, 6.84, 16.072], [1.68, 6.007, 10.948], [6.339, 5.798, 13.408], [2.5, 8.381, 8.32], [2.096, 2.129, 6.656], [8.59, 2.023, 6.457], [2.16, 7.524, 11.253], [5.71, 4.23, 5.683], [5.738, 3.947, 8.948], [9.31, 5.877, 12.663], [7.886, 5.291, 13.302], [7.274, 2.212, 10.621], [9.794, 5.033, 11.369], [1.685, 7.072, 7.785], [0.053, 6.23, 6.046], [9.991, 10.393, 6.173], [1.025, 9.971, 6.399], [5.304, 4.801, 12.635], [6.66, 10.376, 8.635], [6.28, 5.552, 6.471], [3.852, 8.416, 7.439], [5.303, 1.534, 5.382], [3.381, 3.003, 6.23], [5.571, 2.79, 7.809], [1.128, 8.597, 5.57], [10.01, 1.426, 13.777], [5.718, 0.02, 5.83], [2.946, 6.941, 5.479], [1.2, 4.984, 19.668], [4.707, 8.917, 18.11], [6.485, 8.791, 21.53], [6.446, 2.441, 17.573], [5.941, 7.483, 17.216], [6.482, 3.544, 21.531], [1.232, 7.502, 19.471], [8.235, 3.218, 23.342], [8.235, 8.469, 23.342], [4.733, 4.658, 21.824], [3.002, 4.916, 17.879], [1.335, -0.348, 19.597], [10.0, 1.017, 19.259], [9.983, 8.792, 21.526], [1.241, 0.776, 23.289], [8.233, 9.907, 21.816], [8.186, 3.624, 17.942], [2.956, 1.084, 19.241], [4.576, 3.572, 17.822], [9.987, 0.817, 21.335], [4.735, 0.776, 23.289], [2.981, 3.545, 21.532], [5.474, 9.617, 11.571], [4.179, 3.498, 15.746], [4.735, 9.906, 21.817], [4.738, -0.333, 19.727], [1.232, 3.216, 23.349], [8.516, 0.144, 15.9], [1.753, 2.309, 14.843], [6.484, 6.068, 21.34], [2.983, 7.322, 22.921], [8.063, 4.887, 19.663], [2.983, 2.069, 22.916], [1.251, 3.725, 18.043], [9.984, 2.071, 22.917], [4.701, 2.162, 19.321], [10.3, 0.956, 15.833], [1.229, 8.469, 23.343], [1.234, 4.656, 21.824], [9.985, 6.446, 19.179], [6.381, 10.102, 17.706], [2.986, 0.822, 21.329], [8.228, -0.301, 19.663], [2.962, 6.384, 19.239], [4.73, 3.216, 23.345], [6.454, 6.279, 19.297], [1.284, 8.942, 17.85], [9.987, 3.541, 21.53], [8.227, 0.779, 23.286], [10.273, 7.632, 17.45], [1.24, 6.028, 23.293], [1.232, 9.908, 21.816], [8.146, 7.41, 19.082], [2.988, 6.072, 21.337], [2.982, 8.796, 21.534], [9.983, 6.068, 21.339], [8.236, 6.028, 23.295], [10.07, -0.299, 17.775], [6.516, 0.969, 19.196], [6.482, 0.818, 21.33], [4.735, 8.465, 23.342], [6.485, 7.32, 22.921], [8.293, 2.165, 19.301], [1.202, 2.231, 19.524], [9.984, 7.324, 22.918], [4.864, 4.877, 19.585], [1.16, 4.551, 16.06], [6.482, 2.07, 22.914], [8.236, 4.658, 21.822], [4.734, 6.025, 23.299], [3.011, 7.763, 17.67], [6.539, 5.091, 17.47], [7.01, 1.576, 15.535], [9.61, 5.301, 15.636], [4.773, 7.481, 19.554], [3.237, -0.217, 17.642], [9.339, 10.011, 12.294], [2.54, 4.16, 14.619], [7.364, 0.973, 13.488], [3.05, 0.297, 13.534], [8.329, 8.91, 17.445], [9.877, 4.891, 17.846], [6.127, 7.296, 12.901], [5.196, 0.721, 15.088], [1.637, 1.577, 12.618], [8.347, 3.522, 15.913], [5.321, 7.735, 11.082], [3.167, 0.828, 15.604], [5.89, 5.788, 14.987], [2.829, 2.374, 17.6], [1.261, 10.158, 15.955], [10.205, 2.286, 17.44], [5.055, 0.643, 12.927]]}, "notes_on_the_results": {"known_limit": "Where our DFT code holds a lanthanide's 4f shell in the core, it uses pslibrary's PAW files with an added f projector. That projector was set by agreement with VASP, so a repeat in VASP isn't wholly independent. "}, "run_times": ["melt and quench of 2 cells with the learned potential PET-MAD, 64 runs (165 atoms): 2,279 to 7,648 s each on 4 vCPUs (AMD EPYC, Intel Xeon).", "r²SCAN relaxation in our DFT code, 127 runs (165 atoms): 363 to 1,879 s each on 16 vCPUs (AMD EPYC, Intel Xeon).", "HSE06 single point in our DFT code, 4 runs (165 atoms): 775 to 1,304 s each on 16 vCPUs (AMD EPYC, Intel Xeon)."]}